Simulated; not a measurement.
{"conductor": "NbP (TaAs type)", "space_group": "I4_1md (109)", "shape": "a free-standing wire along [100]", "atoms_in_the_bare_cut's_repeat": "Nb3P3", "nominal_diameter_nm_at_r²SCAN's_lattice": 0.61, "series": ["The wires of NbP (TaAs type) along [100]"], "about": "The ballistic conductance counts the channels that are open along the current, with the atoms at rest. It's the most that this perfect periodic structure could pass, with ideal contacts, and isn't a resistivity: a real line conducts far less once it's longer than a mean free path, and roughness can scatter its surface's states most.", "method": "Plane-wave PAW DFT in VASP, in r²SCAN, PBEsol, RPBE and PBEsol+SOC, at 450 eV, with the datasets P and Nb_pv, about 11 Å of vacuum and no dipole correction. The structure is r²SCAN's, and in PBEsol and RPBE it's scaled evenly to that method's own bulk volume, without being relaxed again. PBEsol+SOC adds spin–orbit coupling to PBEsol's converged potential, without further self-consistency. The self-consistent run, which gives the work function, has a Gaussian smearing of 0.06 eV, and k-points that span 60 Å or more. In its fixed potential we took the bands and their slopes at 114 k-points in r²SCAN, on a mesh that is 10 times as fine near the Fermi level. Our own script then continued each level linearly across its cell of that mesh, found the chemical potential at 300 K, and averaged the number of open channels over the electrons' energies. The bulk's values are calculated likewise, along the same direction, with our tests' finer mesh and shorter step, which may still leave them a few per cent too high. The nominal diameter and cross-section are those of a cylinder that holds the conductor's atoms at the bulk's mean volume for an atom. The excess energy is at 0 K, over as much of the bulk crystal as its atoms make. 1 fΩ m² is 10⁻¹⁵ Ω m², and one quantum is 77.5 µS.", "structure_found_by": "Of the round cuts of about this diameter through the crystal, we took the one that breaks the fewest bonds for its girth and keeps near the formula, by a count of bonds and not by DFT. It keeps r²SCAN's bulk lattice along its axis, in the shortest repeat. PBEsol relaxed all its atoms, both as cut and from a shaken start with no symmetry. The shaken one ended no lower, to within 4 meV, so r²SCAN then relaxed the other. Longer repeats and other packings weren't searched, so it needn't be the lowest form, and a real wire might reconstruct or break up. r²SCAN's relaxation has 0.1 eV of smearing, and k-points that span 40 Å or more. With those it also tried a start with parallel moments and one with mixed signs. No moment of 0.1 μB stayed that lowers the cell by 3 meV, so the final runs start with no spin. r²SCAN was also searched again with its final run's settings, from parallel and mixed moments, and the lowest settled state is taken if it's over 3 meV lower, in that method alone and with no further relaxation.", "tests": "Our sums gave free electrons' exact conductance within 1% in one, two and three dimensions, but they can miscount at a node or a small gap, usually upwards, unless the mesh there is very fine. Several metals' bulk conductances are within about 1% of those that a second code, our DFT code, gave by another method, and CoSi's and CuAl2's within 3%. A finer mesh moved most tested bulks' by at most about 1%. In six wires, of Cu, Ru, Mo, NiAl, CoSi and NbAs, a cutoff of 600 eV, 5 Å more vacuum or denser k-points in the self-consistent run moved r²SCAN's conductance by at most 1.3%, its excess energy by 0.2% and its work function by 0.09 eV (2%). Two other settings matter more. ", "lab_check": "The conductance hasn't been checked against measurements. The work functions missed our check, on 24 clean faces of ten elements, in films of 1.5 nm or more, against Derry, Kern and Worth's recommended values (as arXiv:1902.07811 quotes them). On average r²SCAN's were 0.28 eV (5.9%) off, PBEsol's 0.20 eV (4.2%) and RPBE's 0.41 eV (8.7%), mostly too low, where our mark was 5%. Their changes between faces were 38 to 43% off, against a mark of 35%, though about 89% had the right sign.", "results": {"r²SCAN": {"ballistic_conductance_along": {"[100]": {"in_quanta_of_2e2_over_h": 4.97, "per_area_of_the_cross_section_per_fOhm_m2": 1.34, "the_bulk's_per_fOhm_m2": 0.0568, "over_the_bulk's": 23.5, "quanta_with_the_chemical_potential_shifted_by_eV": {"-0.2": 4.99, "-0.1": 4.96, "+0.1": 4.99, "+0.2": 4.78}, "conductivity_over_the_bulk's_if_all_states_had_one_lifetime": 27.1}}, "density_of_states_at_the_chemical_potential_per_eV_and_atom_of_the_conductor": 0.638, "the_bulk's_density_of_states": 0.0444, "work_function_eV": 4.19, "excess_energy_eV_per_atom": 1.195, "excess_energy_per_nominal_surface_J_m2": 1.8}, "PBEsol": {"lengths_scaled_by": 0.9912, "ballistic_conductance_along": {"[100]": {"in_quanta_of_2e2_over_h": 4.96, "per_area_of_the_cross_section_per_fOhm_m2": 1.36, "the_bulk's_per_fOhm_m2": 0.0604, "over_the_bulk's": 22.5, "quanta_with_the_chemical_potential_shifted_by_eV": {"-0.2": 5.0, "-0.1": 4.93, "+0.1": 4.99, "+0.2": 4.78}, "conductivity_over_the_bulk's_if_all_states_had_one_lifetime": 25.7}}, "density_of_states_at_the_chemical_potential_per_eV_and_atom_of_the_conductor": 0.656, "the_bulk's_density_of_states": 0.0478, "work_function_eV": 4.23, "excess_energy_eV_per_atom": 1.301, "excess_energy_per_nominal_surface_J_m2": 2.0}, "RPBE": {"lengths_scaled_by": 1.0047, "ballistic_conductance_along": {"[100]": {"in_quanta_of_2e2_over_h": 4.98, "per_area_of_the_cross_section_per_fOhm_m2": 1.32, "the_bulk's_per_fOhm_m2": 0.0584, "over_the_bulk's": 22.7, "quanta_with_the_chemical_potential_shifted_by_eV": {"-0.2": 4.99, "-0.1": 4.96, "+0.1": 4.97, "+0.2": 4.69}, "conductivity_over_the_bulk's_if_all_states_had_one_lifetime": 26.4}}, "density_of_states_at_the_chemical_potential_per_eV_and_atom_of_the_conductor": 0.692, "the_bulk's_density_of_states": 0.0503, "work_function_eV": 4.06, "excess_energy_eV_per_atom": 1.011, "excess_energy_per_nominal_surface_J_m2": 1.51}, "PBEsol+SOC": {"lengths_scaled_by": 0.9912, "ballistic_conductance_along": {"[100]": {"in_quanta_of_2e2_over_h": 4.91, "per_area_of_the_cross_section_per_fOhm_m2": 1.34, "the_bulk's_per_fOhm_m2": 0.054, "over_the_bulk's": 24.9, "quanta_with_the_chemical_potential_shifted_by_eV": {"-0.2": 4.99, "-0.1": 4.84, "+0.1": 4.99, "+0.2": 4.69}, "conductivity_over_the_bulk's_if_all_states_had_one_lifetime": 29.9}}, "density_of_states_at_the_chemical_potential_per_eV_and_atom_of_the_conductor": 0.657, "the_bulk's_density_of_states": 0.0472}}, "agreement_on_the_conductance_per_area": {"[100]": {"range_across_methods_as_percent_of_their_mean": 2, "it_is": "above the bulk's in every method"}}, "inside_the_wire": {"about": "In r²SCAN. The shares of the conductance along [100] weigh each state by its projections on the atoms' spheres, which favour d orbitals.", "a_bond_joins_atoms_of_the_ideal_cut_within_A": 3.06, "percent_of_the_bulk's_bonds_lost": 33, "mean_change_in_a_bond's_length_percent": -0.5, "widest_distance_across_between_nuclei_A": 3.7, "percent_of_atoms_that_lost_a_bond": 100, "percent_of_the_conductance_on_those": 100}, "structure_in_r²SCAN": {"repeat_A": [[3.3501, 0.0, 0.0]], "currents'_directions": {"[100]": [1.0, 0.0, 0.0]}, "atoms_A": [["P", 1.675, 3.725, 4.323], ["Nb", 0.0, 2.397, 5.69], ["P", 1.675, 1.868, 7.52], ["Nb", 0.0, 5.053, 5.69], ["Nb", 0.0, 3.725, 7.968], ["P", 1.675, 5.582, 7.52]]}, "run_times": ["r²SCAN relaxation of a bulk crystal, in VASP, 2 runs (4 atoms): 45 to 303 s each on 16 vCPUs (AMD EPYC, Intel Xeon).", "r²SCAN bands of a bulk crystal, in VASP (4 atoms): 7,764 s on 32 vCPUs (AMD EPYC).", "PBEsol relaxation of a bulk crystal, in VASP, 2 runs (4 atoms): 20 to 93 s each on 16 vCPUs (AMD EPYC).", "PBEsol bands of a bulk crystal, in VASP (4 atoms): 2,304 s on 32 vCPUs (AMD EPYC).", "RPBE relaxation of a bulk crystal, in VASP, 2 runs (4 atoms): 23 to 115 s each on 16 vCPUs (AMD EPYC).", "RPBE bands of a bulk crystal, in VASP (4 atoms): 3,705 s on 32 vCPUs (AMD EPYC).", "PBEsol bands with spin–orbit coupling of a bulk crystal, in VASP (4 atoms): 16,345 s on 32 vCPUs (Intel Xeon).", "PBEsol relaxation of a wire, in VASP, 2 runs (6 atoms): 48 to 100 s each on 16 vCPUs (AMD EPYC, Intel Xeon).", "r²SCAN relaxation of a wire, in VASP (6 atoms): 87 s on 16 vCPUs (AMD EPYC).", "r²SCAN single point of a wire, in VASP, 4 runs (6 atoms): 75 to 731 s each on 16 vCPUs (AMD EPYC).", "r²SCAN bands of a wire, in VASP (6 atoms): 545 s on 16 vCPUs (AMD EPYC).", "r²SCAN single point of a bulk crystal, in VASP (4 atoms): 280 s on 16 vCPUs (AMD EPYC).", "PBEsol bands of a wire, in VASP (6 atoms): 182 s on 16 vCPUs (Intel Xeon).", "PBEsol single point of a bulk crystal, in VASP (4 atoms): 90 s on 16 vCPUs (AMD EPYC).", "RPBE bands of a wire, in VASP (6 atoms): 176 s on 16 vCPUs (Intel Xeon).", "RPBE single point of a bulk crystal, in VASP (4 atoms): 75 s on 16 vCPUs (Intel Xeon).", "PBEsol bands with spin–orbit coupling of a wire, in VASP (6 atoms): 600 s on 16 vCPUs (Intel Xeon)."]}